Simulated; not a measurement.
{"formula": "Ba2Pd3In6", "space_group": "P-62m", "property": "plasma frequency and Fermi velocity", "method": {"name": "r²SCAN", "program": "The DFT code and BoltzTraP2 26.3.1", "known_error": "In our tests on 28 metals, its plasma frequencies missed the measured ones by 13% in the median and were mostly too high, most of all in the magnets Fe and FeSn, at 1.7 and 2.6 times the measured."}, "notes": ["BoltzTraP2 interpolated the bands from 450 irreducible k-points. The sums over the Fermi surface are at 300 K, without spin–orbit coupling. The plasma frequency is Drude's, unscreened. All electrons are taken to have one mean free path λ, which isn't calculated. Correlations that make electrons heavier are left out."], "values": {"plasma_frequency_eV": 3.87, "rms_fermi_velocity_1e5_m_per_s": 5.95, "resistivity_times_mean_free_path_1e-16_ohm_m2": 20.8, "lowest_plasma_frequency_eV": 3.54, "highest_plasma_frequency_eV": 4.45, "resistivity_times_mean_free_path_along_best_axis_1e-16_ohm_m2": 15.1, "resistivity_times_mean_free_path_along_worst_axis_1e-16_ohm_m2": 25.7}, "structure": {"cell": {"a": 8.419, "c": 4.698}, "sites": [["Ba", "2c", "1/3", "2/3", 0], ["Pd", "3g", 0.3665, 0, 0.5], ["In", "3f", 0.202, 0, 0], ["In", "3g", 0.6987, 0, 0.5]], "relaxed_in": "r²SCAN", "starting_structure": "a calculated one from the Alexandria database"}, "ground_state": {"method": "r²SCAN", "program": "dft", "energy_above_hull_meV_per_atom": 63, "magnetic_order": "none"}, "notes_on_the_results": {"notes": ["The plasma frequency is 3.54 eV in the ab plane and 4.45 along c, with a root mean square of 3.87. On their own k-mesh, these sums have 0.42 states per eV and atom at the Fermi level.", "The resistivity times λ is 25.7 × 10⁻¹⁶ Ω m² in the ab plane and 15.1 along c, with a harmonic mean of 20.8."]}, "run_times": {"this_property": ["r²SCAN single point with band energies (11 atoms, 225 k-points, bands at 42 k-points): 35 s on 4 vCPUs (AMD EPYC).", "r²SCAN single point with band energies, 6 runs (11 atoms, 225 k-points): from 18 s (bands at 80 k-points) to 39 s (bands at 320 k-points) on 16 vCPUs (AMD EPYC), summing to 3.1 min.", "BoltzTraP2, band interpolation and Boltzmann transport, 4 runs (11 atoms, 7 bands): from 3 s (42 irreducible k-points) to 6 s (450 irreducible k-points) on 4 vCPUs (Intel Xeon), summing to 19 s.", "Together these used 54 vCPU-minutes."]}}